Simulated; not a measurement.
{"material": "amorphous SiO₂/largely crystalline HfO₂ with an oxide layer of 75% Sc and 25% Zr", "family": "dipole layers between amorphous silica and largely crystalline hafnia", "design": {"dopant": "Sc", "codopant": "Zr", "share": 25}, "added_cations_1e14_per_cm2": {"Sc": 5.44, "Zr": 1.81}, "method": "Learned potentials made this structure. NEP89 quenched the two films, and PET-MAD relaxed them, and then, with every mass set to 25 u, melted the middle of the stack at 5000 K, held it at 3200 K for 4.5 ps, cooled it to 1400 K in 9 ps and then to 100 K, and relaxed it. r²SCAN at 500 eV (PAW, Γ point, dipole correction) then relaxed it for up to 12 steps, towards 0.12 eV/Å. Atoms tagged 0 stayed where the potentials put them, and those tagged 2 moved as one body. The undoped stacks' and crystalline oxides' values were calculated beforehand in the DFT code, with the same PAW files. A threshold shift is the vacuum step of a blank, which is the same stack with a layer of HfO₂, less this stack's.", "check_against_measurements": "This method missed its check: for six elements, differences between mean shifts were 0.32 V off, where 0.25 was allowed and predicting no change gives 0.44. That supports a large change's direction, and not its size. The other quantities are unchecked. Measured with Sc alone, in other stacks: −0.05 V for a whole film of its oxide, with fixed charge taken out (Adachi et al., ECS Transactions 11(4), 157, 2007). No measured shift was compared for Zr.", "limits": "There is no silicon channel, gate metal or fixed charge, and the layer was put at the interface by hand. The potentials have no explicit long-range electrostatics. PET-MAD's energies favour large dipoles more than r²SCAN's do, so it probably exaggerates differences between layers. The slab's free faces can set its gap. The melt's height is fixed by an assumed volume for each oxide, which the added thickness mostly repeats.", "note": "This is one small glass. Its step scatters from glass to glass by 0.6 to 1.2 V, depending on the layer, so only the mean of many is a prediction. A state's shares are as the DFT code divides it among the atoms, and another division would give other shares.", "zero_of_the_shifts": "The blank only adds HfO₂ to HfO₂, which should shift nothing, yet its vacuum step lies 0.26 ± 0.05 V from that of the stack with no layer, for an unknown cause. So the zero of these shifts is unsure by about that much, and those from the blank were mostly more negative than the measured ones. This layer's mean shift is negative from the blank and positive from the stack with no layer, so the calculation doesn't show which way it moves a threshold.", "threshold_shift_of_all_cells_V": {"mean": -0.124, "standard_error": 0.065, "cells": 127, "mean_from_the_stack_with_no_layer": 0.14}, "r2SCAN": {"vacuum_step_hafnia_less_silica_eV": -0.972, "slab_gap_eV": 3.981, "highest_filled_state_shares": {"Si": 0.0, "O": 0.95, "Hf": 0.03, "Sc": 0.02, "Zr": 0.0}, "lowest_empty_state_shares": {"Si": 0.01, "O": 0.3, "Hf": 0.08, "Sc": 0.35, "Zr": 0.27}, "threshold_shift_V": -0.433, "largest_force_left_eV_per_angstrom": 0.103, "dopants": {"Sc": {"effective_coordination_number": 4.53, "oxygen_bond_angstrom": 2.06, "share_of_its_oxygens_on_Si": 0.22, "share_of_its_oxygens_on_Hf": 0.61}, "Zr": {"effective_coordination_number": 4.3, "oxygen_bond_angstrom": 2.001, "share_of_its_oxygens_on_Si": 0.0, "share_of_its_oxygens_on_Hf": 0.56}}, "Si_O_Si_bridges": 44, "oxygens_on_one_Si": 7, "O_O_bonds": 0}, "structure_from_the_learned_potentials": {"cell_angstrom": [10.5, 10.5, 29.0], "elements": "Si O Si O O Si Si O Si O O O O Si O Si O O O O Si O Si O O Si Si Si O O O O Si O O Si O O O Si O O O Si O Si O O O O O O O Si Si O O O O O O O Si Si Si O Si O O Si O O O Hf O O O Hf Hf O Hf O O O O O O O O O O Hf O O O Hf O O O Hf O O O O O Hf O O O Hf O Hf O Hf Hf O Hf O O O O O Hf Hf O Hf Hf O O O Hf O Hf Hf O O Hf O O O Hf O Hf Hf O O O Sc O Sc Zr O O Sc O Sc O O O O O Sc Sc Zr O", "tags": "000011000110111111111010000111101010110101001101010011001110000000001100122111212212122122211111112122112221221221221211122211112212211221222111111111111111111111111", "positions_angstrom": [[4.75, 7.036, 8.733], [2.42, 5.132, 5.987], [0.911, 1.338, 6.252], [9.968, 1.146, 5.483], [7.123, 2.018, 12.621], [8.068, 6.386, 9.095], [4.015, 5.354, 6.365], [6.361, 6.863, 8.943], [9.177, 10.267, 5.916], [9.197, 7.572, 12.553], [5.861, 3.453, 10.69], [8.077, 5.046, 8.086], [2.419, 0.135, 13.863], [3.689, 0.731, 10.85], [7.99, 6.02, 10.679], [9.805, 8.876, 13.287], [3.167, 4.261, 10.397], [6.133, 8.377, 16.994], [4.404, 0.928, 9.417], [1.151, 8.954, 9.985], [1.842, 4.728, 9.504], [4.184, 5.686, 7.974], [4.169, 8.195, 11.6], [8.884, 2.545, 8.198], [4.571, 6.675, 5.577], [6.017, 2.934, 6.34], [1.333, 4.062, 6.581], [7.153, 2.468, 11.079], [2.927, 7.919, 12.587], [7.236, 5.74, 13.102], [2.057, 0.645, 10.829], [9.097, 10.41, 7.556], [9.988, 3.744, 11.387], [2.568, 8.235, 5.596], [3.973, 2.089, 11.842], [8.727, 3.839, 7.224], [0.062, 9.945, 12.213], [6.964, 1.262, 9.93], [7.56, 3.459, 6.135], [8.531, 6.112, 12.183], [10.188, 4.301, 6.587], [8.567, 3.22, 10.788], [1.618, 2.688, 5.746], [0.97, 7.788, 8.949], [1.732, 6.388, 9.239], [0.66, 10.322, 10.726], [4.386, 8.223, 7.673], [0.314, 2.55, 12.044], [6.209, 0.022, 7.592], [9.983, 0.601, 9.941], [0.701, 8.116, 7.414], [10.209, 9.089, 5.396], [0.447, 4.375, 10.23], [4.402, 3.706, 11.344], [6.171, 10.5, 5.962], [0.667, 1.459, 7.852], [9.502, 7.22, 9.01], [4.683, 4.825, 12.508], [4.04, 7.536, 10.11], [5.818, 1.536, 5.5], [7.659, 10.104, 5.386], [1.819, 3.884, 8.102], [4.148, 8.184, 6.05], [5.887, 1.155, 8.701], [1.2, 8.951, 6.11], [4.926, 4.071, 5.947], [9.696, 1.158, 8.442], [5.078, 9.391, 5.46], [9.649, 4.959, 12.44], [5.637, 6.049, 13.09], [1.77, 10.483, 6.122], [5.759, 2.565, 7.91], [3.161, 7.755, 16.13], [4.272, 2.501, 23.19], [0.272, 9.504, 21.602], [6.9, 4.478, 19.902], [1.566, 2.785, 14.777], [7.974, 7.561, 17.949], [6.938, 7.751, 22.087], [1.282, 2.825, 17.904], [4.275, 6.0, 23.189], [3.129, 0.752, 23.612], [9.137, 5.861, 17.82], [5.571, 7.749, 23.559], [1.578, 5.96, 18.049], [0.274, 6.003, 21.601], [5.523, 9.503, 21.603], [3.867, 1.119, 16.203], [0.319, 4.251, 23.556], [8.048, 2.501, 21.798], [8.051, 6.001, 21.796], [2.788, 4.244, 18.475], [6.598, 7.716, 19.844], [0.814, 0.693, 16.46], [4.011, 4.651, 19.861], [5.505, 5.851, 19.599], [8.806, 9.616, 17.979], [1.379, 0.726, 19.666], [8.379, 4.251, 23.609], [0.013, 5.936, 19.45], [5.52, 2.502, 21.603], [3.131, 7.752, 23.611], [7.323, 0.667, 16.172], [1.448, 7.839, 19.949], [0.269, 2.5, 21.599], [9.524, 2.5, 23.186], [3.128, 4.252, 23.614], [4.253, 7.155, 18.56], [5.57, 4.25, 23.559], [9.527, 9.5, 23.19], [9.383, 7.694, 19.562], [9.523, 6.0, 23.186], [0.322, 0.752, 23.558], [7.861, 4.202, 18.101], [1.687, 4.251, 22.086], [2.801, 9.502, 21.799], [2.523, 0.884, 17.831], [5.523, 6.0, 21.602], [5.254, 9.793, 14.392], [8.541, 8.024, 16.082], [1.373, 4.226, 20.005], [8.381, 0.753, 23.614], [4.274, 9.501, 23.188], [6.937, 0.751, 22.088], [3.468, 9.723, 18.506], [10.341, 9.513, 19.496], [4.941, 6.729, 16.519], [6.537, 0.201, 19.563], [2.798, 2.502, 21.801], [2.801, 6.0, 21.799], [5.173, 2.854, 16.723], [5.571, 0.753, 23.561], [1.687, 0.75, 22.084], [2.413, 7.886, 18.129], [5.4, 2.51, 14.718], [8.049, 9.502, 21.805], [1.689, 7.751, 22.085], [9.295, 0.843, 19.723], [8.38, 7.748, 23.613], [0.321, 7.752, 23.557], [6.936, 4.251, 22.085], [9.407, 4.204, 19.637], [7.781, 0.93, 18.218], [10.492, 2.515, 19.53], [4.309, 9.865, 11.508], [5.265, 6.369, 14.631], [0.481, 8.57, 14.421], [0.772, 1.471, 13.517], [9.166, 2.523, 17.749], [7.492, 2.301, 14.624], [4.254, 0.924, 14.229], [5.465, 7.438, 12.239], [4.255, 4.695, 16.953], [6.984, 9.364, 15.349], [9.527, 1.943, 14.631], [5.286, 9.259, 19.471], [6.501, 2.524, 18.192], [0.792, 9.017, 17.688], [6.554, 5.92, 17.736], [3.733, 2.412, 18.282], [7.213, 3.686, 16.113], [2.511, 8.655, 14.319], [9.965, 9.428, 16.137], [0.2, 2.56, 16.119], [8.741, 9.712, 14.164]]}, "structure_after_r2SCAN": {"cell_angstrom": [10.5, 10.5, 29.0], "elements": "Si O Si O O Si Si O Si O O O O Si O Si O O O O Si O Si O O Si Si Si O O O O Si O O Si O O O Si O O O Si O Si O O O O O O O Si Si O O O O O O O Si Si Si O Si O O Si O O O Hf O O O Hf Hf O Hf O O O O O O O O O O Hf O O O Hf O O O Hf O O O O O Hf O O O Hf O Hf O Hf Hf O Hf O O O O O Hf Hf O Hf Hf O O O Hf O Hf Hf O O Hf O O O Hf O Hf Hf O O O Sc O Sc Zr O O Sc O Sc O O O O O Sc Sc Zr O", "tags": "000011000110111111111010000111101010110101001101010011001110000000001100122111212212122122211111112122112221221221221211122211112212211221222111111111111111111111111", "positions_angstrom": [[4.75, 7.036, 8.733], [2.42, 5.132, 5.987], [0.911, 1.338, 6.252], [9.968, 1.146, 5.483], [6.982, 1.997, 12.554], [8.054, 6.383, 9.082], [4.015, 5.354, 6.365], [6.361, 6.863, 8.943], [9.177, 10.267, 5.916], [9.128, 7.547, 12.465], [5.793, 3.438, 10.622], [8.077, 5.046, 8.086], [2.216, 0.124, 13.762], [3.646, 0.73, 10.795], [7.967, 5.963, 10.645], [9.671, 8.875, 13.191], [3.102, 4.247, 10.393], [5.886, 8.4, 16.827], [4.389, 0.923, 9.381], [1.121, 8.95, 9.981], [1.79, 4.722, 9.503], [4.184, 5.686, 7.974], [4.113, 8.197, 11.563], [8.884, 2.545, 8.198], [4.571, 6.675, 5.577], [6.017, 2.934, 6.34], [1.333, 4.062, 6.581], [7.086, 2.471, 11.036], [2.844, 7.894, 12.495], [7.172, 5.734, 13.061], [2.02, 0.646, 10.759], [9.097, 10.41, 7.556], [9.93, 3.727, 11.354], [2.568, 8.235, 5.596], [3.916, 2.076, 11.797], [8.727, 3.839, 7.224], [-0.018, 9.93, 12.156], [6.953, 1.243, 9.92], [7.56, 3.459, 6.135], [8.478, 6.078, 12.148], [10.188, 4.301, 6.587], [8.499, 3.219, 10.771], [1.618, 2.688, 5.746], [0.97, 7.788, 8.949], [1.698, 6.378, 9.245], [0.625, 10.323, 10.7], [4.386, 8.223, 7.673], [0.25, 2.508, 11.962], [6.209, 0.022, 7.592], [9.944, 0.597, 9.931], [0.701, 8.116, 7.414], [10.209, 9.089, 5.396], [0.378, 4.378, 10.198], [4.35, 3.688, 11.307], [6.171, 10.5, 5.962], [0.667, 1.459, 7.852], [9.467, 7.237, 8.999], [4.646, 4.818, 12.454], [3.999, 7.535, 10.078], [5.818, 1.536, 5.5], [7.659, 10.104, 5.386], [1.819, 3.884, 8.102], [4.148, 8.184, 6.05], [5.887, 1.155, 8.701], [1.2, 8.951, 6.11], [4.926, 4.071, 5.947], [9.696, 1.158, 8.442], [5.078, 9.391, 5.46], [9.595, 4.928, 12.426], [5.578, 6.057, 13.021], [1.77, 10.483, 6.122], [5.759, 2.565, 7.91], [2.9, 7.747, 15.986], [3.925, 2.5, 23.005], [-0.076, 9.504, 21.417], [6.571, 4.462, 19.712], [1.349, 2.816, 14.687], [7.698, 7.567, 17.777], [6.591, 7.75, 21.903], [0.99, 2.828, 17.755], [3.927, 5.998, 23.004], [2.782, 0.75, 23.427], [8.854, 5.86, 17.64], [5.224, 7.748, 23.375], [1.283, 5.976, 17.867], [-0.073, 6.002, 21.417], [5.175, 9.502, 21.419], [3.612, 1.103, 16.065], [-0.028, 4.25, 23.372], [7.701, 2.5, 21.614], [7.703, 6.0, 21.612], [2.485, 4.266, 18.299], [6.299, 7.716, 19.677], [0.512, 0.744, 16.288], [3.686, 4.692, 19.683], [5.205, 5.858, 19.426], [8.526, 9.62, 17.808], [1.053, 0.729, 19.484], [8.031, 4.25, 23.425], [-0.286, 5.94, 19.267], [5.172, 2.501, 21.418], [2.783, 7.751, 23.426], [7.107, 0.628, 15.974], [1.129, 7.837, 19.764], [-0.078, 2.499, 21.414], [9.176, 2.499, 23.002], [2.78, 4.251, 23.43], [3.975, 7.211, 18.412], [5.222, 4.249, 23.374], [9.179, 9.499, 23.005], [9.079, 7.699, 19.383], [9.176, 5.999, 23.002], [-0.025, 0.751, 23.374], [7.565, 4.216, 17.934], [1.34, 4.25, 21.901], [2.453, 9.501, 21.615], [2.225, 0.902, 17.646], [5.175, 6.0, 21.417], [4.96, 9.697, 14.296], [8.298, 8.026, 15.919], [1.055, 4.235, 19.82], [8.033, 0.752, 23.429], [3.927, 9.5, 23.004], [6.59, 0.75, 21.904], [3.144, 9.738, 18.333], [10.036, 9.527, 19.324], [4.679, 6.758, 16.381], [6.215, 0.182, 19.346], [2.45, 2.501, 21.616], [2.454, 5.999, 21.615], [4.869, 2.88, 16.561], [5.223, 0.752, 23.376], [1.339, 0.749, 21.9], [2.116, 7.898, 17.963], [5.165, 2.477, 14.581], [7.702, 9.5, 21.621], [1.341, 7.75, 21.901], [8.968, 0.851, 19.552], [8.033, 7.747, 23.429], [-0.026, 7.751, 23.373], [6.589, 4.25, 21.901], [9.092, 4.209, 19.46], [7.483, 0.925, 18.041], [10.176, 2.517, 19.358], [4.245, 9.864, 11.469], [5.142, 6.399, 14.53], [0.305, 8.579, 14.353], [0.574, 1.44, 13.489], [8.87, 2.524, 17.574], [7.268, 2.296, 14.54], [4.053, 0.882, 14.11], [5.427, 7.452, 12.179], [3.969, 4.738, 16.794], [6.758, 9.319, 15.16], [9.301, 1.978, 14.504], [4.958, 9.242, 19.295], [6.198, 2.514, 17.999], [0.509, 9.038, 17.511], [6.273, 5.938, 17.57], [3.424, 2.442, 18.093], [6.93, 3.712, 15.965], [2.342, 8.639, 14.204], [9.704, 9.476, 16.0], [-0.068, 2.661, 15.982], [8.561, 9.716, 13.996]]}, "run_times": ["melt and quench of 2 cells with the learned potential PET-MAD, 64 runs (165 atoms): 1,986 to 4,777 s each on 4 vCPUs (AMD EPYC, Intel Xeon).", "r²SCAN relaxation, 128 runs (165 atoms): 116 to 967 s each on 16 vCPUs (AMD EPYC, Intel Xeon).", "HSE06 single point, 4 runs (165 atoms): 430 to 681 s each on 16 vCPUs (AMD EPYC)."]}